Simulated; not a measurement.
{"formula": "MgInF5", "space_group": "C2/c", "property": "phonon spectrum", "method": {"name": "harmonic phonons by finite displacements in r²SCAN", "program": "The DFT code for the forces and phonopy 4.13 for the interpolation, with our own scripts for the force constants and sums", "known_error": "In our tests of r²SCAN on insulators without moments, the highest optical frequency at Γ, without any longitudinal shift, was typically 1.3% from the measured one (91 crystals) and the entropy at 298 K 1.2% (62), with nine in ten within about 6 and 4%, but one soft polar mode was 30% too low."}, "notes": ["The force constants are from frozen waves at 6 distinct wavevectors, on a superlattice that is at least 10 Å across.", "The LO–TO splitting is from Born charges and ε∞ found by perturbation theory with r²SCAN.", "The optical frequencies at Γ are without the shift of the longitudinal modes.", "The sums over the modes are given whether or not the crystal survives to each temperature, and leave out anharmonicity and thermal expansion.", "An instability between the calculated wavevectors could be missed, as could a weak one to a uniform strain.", "The Debye temperature is that of a Debye spectrum with the same mean frequency, and can lie far from the usual one, which rests on the sound waves.", "The dispersion's lines are in the reciprocal axes of the conventional cell, and run from Γ up to the wave that doubles the primitive cell. A point with * is interpolated, which is least sure for the lowest branches, and can make a real mode imaginary. At ζ = 0 the longitudinal modes have their shift for that direction.", "Wavevectors q are in the reciprocal axes of the conventional cell.", "The remaining notes are on the crystal's structure and ground state.", "The gap of a halide in r²SCAN is typically 25 to 35% too narrow, by our tests."], "structure": {"cell": {"a": 8.659, "b": 6.379, "c": 7.274, "beta": 114.39}, "sites": [["Mg", "4a", 0, 0, 0], ["In", "4e", 0, 0.4472, 0.25], ["F", "4e", 0, 0.1085, 0.25], ["F", "8f", 0.0168, 0.3102, 0.9618], ["F", "8f", 0.2452, 0.0404, 0.6316]], "relaxed_in": "r²SCAN", "starting_structure": "a calculated one from the Alexandria database"}, "values": {"has_imaginary_modes": false, "highest_frequency_cm-1": 680, "optical_frequencies_at_gamma_cm-1": [53, 81, 105, 110, 117, 118, 141, 147, 161, 167, 176, 182, 201, 209, 214, 220, 237, 239, 261, 262, 265, 266, 311, 329, 332, 364, 366, 370, 419, 420, 439, 451, 476, 499, 567, 568, 586, 586, 595], "highest_longitudinal_frequency_at_gamma_cm-1": 680, "frequencies_at_zone_boundary_cm-1": {"q = (1/2, 1/2, 0)": [42, 77, 83, 93, 100, 110, 121, 135, 136, 138, 142, 156, 169, 170, 182, 190, 196, 197, 209, 211, 229, 261, 262, 273, 273, 306, 347, 360, 363, 374, 384, 398, 435, 462, 478, 483, 509, 568, 572, 583, 607, 617], "q = (1, 0, 0)": [56, 66, 91, 92, 112, 112, 117, 133, 142, 146, 155, 160, 163, 180, 182, 190, 196, 207, 216, 221, 224, 237, 259, 269, 269, 323, 333, 334, 367, 402, 417, 419, 423, 446, 480, 482, 503, 567, 583, 584, 586, 593], "q = (0, 0, 1/2)": [73, 73, 79, 79, 85, 85, 98, 98, 128, 128, 146, 146, 157, 157, 217, 217, 223, 223, 244, 244, 255, 255, 269, 269, 284, 284, 347, 347, 357, 357, 385, 385, 441, 441, 460, 460, 544, 544, 582, 582, 615, 615], "q = (1/2, 1/2, 1/2)": [74, 82, 94, 99, 101, 108, 117, 125, 132, 137, 142, 150, 159, 166, 186, 193, 206, 212, 218, 228, 244, 252, 255, 259, 290, 305, 352, 353, 356, 365, 407, 408, 429, 432, 471, 480, 527, 553, 577, 587, 609, 609], "q = (1, 0, 1/2)": [92, 92, 101, 101, 118, 118, 129, 129, 131, 131, 152, 152, 163, 163, 194, 194, 206, 206, 226, 226, 235, 235, 255, 255, 294, 294, 360, 360, 376, 376, 393, 393, 443, 443, 457, 457, 543, 543, 582, 582, 605, 605]}, "dispersion_cm-1": {"(ζ, 0, 0)": {"ζ = 0": [0, 0, 0, 53, 81, 105, 110, 117, 118, 141, 147, 161, 167, 176, 182, 202, 209, 214, 222, 239, 261, 262, 265, 266, 275, 311, 332, 333, 364, 370, 386, 420, 420, 439, 451, 476, 499, 567, 568, 586, 595, 680], "ζ = 1/2*": [40, 45, 65, 89, 99, 101, 118, 123, 140, 144, 144, 149, 160, 182, 188, 191, 198, 216, 218, 232, 239, 248, 262, 267, 268, 324, 334, 358, 373, 374, 388, 419, 420, 437, 463, 469, 521, 567, 578, 583, 583, 644], "ζ = 1": [56, 66, 91, 92, 112, 112, 117, 133, 142, 146, 155, 160, 163, 180, 182, 190, 196, 207, 216, 221, 224, 237, 259, 269, 269, 323, 333, 334, 367, 402, 417, 419, 423, 446, 480, 482, 503, 567, 583, 584, 586, 593]}, "(0, ζ, 0)": {"ζ = 0": [0, 0, 0, 53, 81, 105, 110, 117, 118, 141, 161, 167, 176, 179, 181, 201, 214, 220, 220, 237, 239, 261, 262, 266, 276, 311, 329, 334, 366, 370, 385, 419, 420, 451, 469, 499, 552, 567, 568, 587, 595, 596], "ζ = 1/2*": [60, 74, 89, 97, 103, 108, 119, 126, 130, 140, 145, 152, 160, 168, 188, 188, 194, 209, 222, 226, 236, 246, 249, 263, 275, 306, 323, 358, 372, 374, 397, 402, 442, 462, 478, 497, 522, 568, 584, 584, 589, 592], "ζ = 1": [56, 66, 91, 92, 112, 112, 117, 133, 142, 146, 155, 160, 163, 180, 182, 190, 196, 207, 216, 221, 224, 237, 259, 269, 269, 323, 333, 334, 367, 402, 417, 419, 423, 446, 480, 482, 503, 567, 583, 584, 586, 593]}, "(0, 0, ζ)": {"ζ = 0": [0, 0, 0, 53, 81, 105, 115, 117, 141, 147, 152, 161, 167, 176, 190, 204, 209, 214, 227, 239, 261, 262, 265, 266, 267, 311, 332, 341, 364, 368, 370, 420, 439, 451, 469, 476, 499, 568, 579, 586, 595, 626], "ζ = 1/4*": [38, 48, 61, 69, 80, 99, 104, 116, 122, 145, 154, 154, 157, 167, 206, 209, 214, 225, 233, 235, 257, 261, 264, 268, 271, 306, 336, 346, 360, 363, 375, 407, 445, 446, 453, 468, 523, 559, 582, 583, 603, 623], "ζ = 1/2": [73, 73, 79, 79, 85, 85, 98, 98, 128, 128, 146, 146, 157, 157, 217, 217, 223, 223, 244, 244, 255, 255, 269, 269, 284, 284, 347, 347, 357, 357, 385, 385, 441, 441, 460, 460, 544, 544, 582, 582, 615, 615]}}, "density_of_states": {"bin_width_cm-1": 40, "percent_of_modes": [0, 5, 11, 14, 8, 11, 9, 3, 6, 6, 5, 6, 2, 3, 7, 3, 0]}, "mean_frequency_cm-1": 286, "mean_frequency_by_element_cm-1": {"Mg": 357, "In": 179, "F": 294}, "debye_temperature_of_the_mean_frequency_K": 549, "widest_gap_cm-1": 0, "zero_point_energy_meV_per_atom": 53.2, "vibrational_free_energy_meV_per_atom": {"50 K": 53, "100 K": 51, "200 K": 39, "298 K": 18, "600 K": -83, "1000 K": -275}, "vibrational_entropy_J_per_K_mol_atoms": {"50 K": 1.8, "100 K": 6.6, "200 K": 16.2, "298 K": 23.9, "600 K": 39.6, "1000 K": 51.9}, "isochoric_heat_capacity_J_per_K_mol_atoms": {"50 K": 4.0, "100 K": 10.2, "200 K": 17.5, "298 K": 20.8, "600 K": 23.7, "1000 K": 24.5}, "isochoric_specific_heat_at_298_K_J_per_g_K": 0.621, "mean_on_site_force_constant_N_per_m": {"Mg": 205, "In": 323, "F": 128}, "rms_displacement_along_one_axis_at_298_K_Å": {"Mg": 0.079, "In": 0.075, "F": 0.121}, "rms_displacement_along_one_axis_at_0_K_Å": {"Mg": 0.049, "In": 0.034, "F": 0.067}, "rms_displacement_by_axis_at_298_K_Å": {"Mg": {"a": 0.08, "b": 0.08, "c": 0.079}, "In": {"a": 0.071, "b": 0.076, "c": 0.081}, "F": {"a": 0.12, "b": 0.12, "c": 0.125}}}, "ground_state": {"method": "r²SCAN", "program": "dft", "energy_above_hull_meV_per_atom": 21, "magnetic_order": "none"}, "notes_on_the_results": {"notes": ["The zone's boundary is listed only where a wave doubles the cell. The softest mode there has 99% of its kinetic energy on F. F moves furthest.", "The spectrum has no gap wider than 6 cm⁻¹."]}, "run_times": {"this_property": ["r²SCAN single point, 46 runs: from 7 s (14 atoms, 72 k-points) to 56 s (28 atoms, 36 k-points) on 4 vCPUs, summing to 17 min.", "r²SCAN single point, 61 runs (28 atoms, 36 k-points): 6 to 17 s each on 16 vCPUs, summing to 12 min.", "r²SCAN DFPT permittivity and Born charges with their ground state (14 atoms, 60 k-points, further k-points of its own for the field's response): 13 s on 16 vCPUs (AMD EPYC).", "phonopy, phonon spectrum and thermal properties from given force constants (14 atoms): 5 s on 4 vCPUs (AMD EPYC).", "phonopy, phonon density of states from given force constants (14 atoms): 3 s on 4 vCPUs (AMD EPYC).", "phonopy, phonon dispersion from given force constants (14 atoms): 2 s on 4 vCPUs (AMD EPYC).", "Together these used 4.3 vCPU-hours."]}}